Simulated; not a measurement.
{"formula": "AlP2O6F", "space_group": "C2/c", "property": "dielectric response", "method": {"name": "r²SCAN perturbation theory, at 0 K", "program": "dft", "known_error": "In our tests against measurements, in r²SCAN, electronic permittivities of main-group and closed-shell compounds were typically 4% too high (65 crystals)."}, "notes": ["The indices and the reflectance, at normal incidence, hold well below the gap and above the vibrations, and the polarisability is by Clausius and Mossotti's relation. A single permittivity is a mean over directions, and the single index and the reflectance follow from the mean electronic permittivity. The principal indices are listed lowest first, and the birefringence is their spread.", "Tensors have x along a and y in the plane of a and b, and a Born tensor is that of the atom at its site's listed position, with a row for each direction of the field. An element's sites are numbered in the structure's order.", "The listed frequencies are harmonic, at Γ and transverse, with each degenerate set given once, and a negative one is imaginary. Stability away from Γ wasn't calculated.", "The remaining notes are on the crystal's structure and ground state.", "The gap in r²SCAN is typically 20 to 30% too narrow, by our tests."], "caution": "Some of these results are doubtful; see the notes after them.", "values": {"static_permittivity": null, "electronic_permittivity": 2.34, "ionic_permittivity": null, "refractive_index": 1.53, "principal_refractive_indices": [1.525, 1.529, 1.531], "birefringence": 0.006, "reflectance_below_the_gap": 0.044, "electronic_polarisability_Å3_per_formula_unit": 9.09, "static_permittivity_tensor": null, "electronic_permittivity_tensor": [[2.32, 0, 0], [0, 2.34, 0], [0, 0, 2.34]], "born_charges_e": [{"site": "Al", "mean": 3.47, "tensor": [[3.77, 0, 0.29], [0, 3.54, 0], [0.34, 0, 3.12]]}, {"site": "P", "mean": 3.56, "tensor": [[3.31, 0.3, -0.16], [-0.4, 3.69, 0.53], [-0.19, -0.16, 3.68]]}, {"site": "O1", "mean": -1.51, "tensor": [[-1.98, 0.49, -0.27], [0.76, -1.49, 0.16], [-0.31, 0.19, -1.06]]}, {"site": "O2", "mean": -1.55, "tensor": [[-1.68, -0.68, -0.43], [-0.64, -1.75, -0.47], [-0.38, -0.33, -1.22]]}, {"site": "O3", "mean": -1.64, "tensor": [[-1.01, 0.3, 0.55], [0.23, -1.79, -0.7], [0.56, -0.9, -2.11]]}, {"site": "F", "mean": -1.2, "tensor": [[-1.04, 0, 0.31], [0, -0.85, 0], [0.3, 0, -1.71]]}], "infrared_active_frequencies_cm-1": [-302, 175, 198, 226, 235, 267, 287, 291, 323, 378, 411, 419, 433, 467, 516, 521, 638, 659, 716, 831, 946, 1120, 1176, 1248, 1313, 1392], "permittivity_that_each_adds": null, "other_optical_frequencies_cm-1": [-302, -10, 66, 91, 110, 156, 208, 247, 250, 285, 294, 306, 317, 357, 400, 410, 425, 426, 489, 502, 536, 643, 672, 730, 843, 946, 1129, 1170, 1266, 1279, 1327], "highest_polar_longitudinal_frequency_cm-1": 1421}, "structure": {"cell": {"a": 10.874, "b": 11.795, "c": 4.139, "beta": 111.33}, "sites": [["Al", "4e", 0, 0.231, 0.25], ["P", "8f", 0.237, 0.4183, 0.5657], ["O", "8f", 0.1257, 0.1187, 0.366], ["O", "8f", 0.1282, 0.3412, 0.3722], ["O", "8f", 0.2168, 0.4562, 0.9073], ["F", "4e", 0, 0.7678, 0.25]], "relaxed_in": "r²SCAN", "starting_structure": "a calculated one from the Alexandria database"}, "ground_state": {"method": "r²SCAN", "program": "dft", "energy_above_hull_meV_per_atom": 89, "magnetic_order": "none"}, "notes_on_the_results": {"notes": ["The static permittivity is too unsure to count as a result. A vibration at Γ is imaginary, at 302i cm⁻¹, so in r²SCAN the crystal would distort, unless zero-point motion or heat holds it. The ions' response holds only at a minimum. Moving the atoms along the vibration at 302i cm⁻¹ would lower the space group to Cc. From the electrons and the real vibrations alone, the static permittivity would be 4.82 along b, and from 4.06 to 4.59 in the plane of a and c, with a mean of 4.49. That leaves out a polar vibration that came out imaginary or at zero, so a real crystal's value may be far higher for a field along that vibration's dipole.", "The lowest optical vibration's kinetic energy is 65% Al and 33% F, and the highest one's 63% O and 37% P.", "The structure's symmetry forbids piezoelectricity."]}, "run_times": {"this_property": ["r²SCAN DFPT Γ-point phonons, permittivity and Born charges with their ground state (20 atoms, 36 k-points, further k-points of its own for the field's response): 35 s on 16 vCPUs (Intel Xeon)."]}}